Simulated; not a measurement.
{"formula": "C6H4PbS2", "space_group": "P2_1/c", "property": "band gap under pressure", "method": {"name": "r²SCAN+rVV10, from cells of slightly less and more volume with the shape and atoms relaxed, at 0 K", "program": "dft", "known_error": "In our tests of r²SCAN on nine mostly stiff crystals without moments, the gap's dE/d ln V was on average 1.0 eV from the measured one and its dE/dP 7 meV per GPa, though a soft crystal's error per GPa can be many times that."}, "notes": ["The slopes leave out spin–orbit coupling, which can change them.", "The remaining notes are on the crystal's structure and ground state.", "Without spin–orbit coupling, the gap in r²SCAN+rVV10 of a compound of Pb, Bi or Po can be far wider than the real one, as it is in PbTe and Bi₂Te₃.", "With spin–orbit coupling a gap in r²SCAN+rVV10 is usually too narrow, so it needn't be nearer the real one than the gap without."], "caution": "Some of these results are doubtful; see the notes after them.", "structure": {"cell": {"a": 7.41, "b": 5.157, "c": 17.494, "beta": 92.41}, "sites": [["Pb", "4e", 0.2485, 0.1281, 0.2496], ["C", "4e", 0.0484, 0.6817, 0.9459], ["C", "4e", 0.0532, 0.5346, 0.0774], ["C", "4e", 0.1015, 0.7149, 0.0222], ["C", "4e", 0.398, 0.1869, 0.9607], ["C", "4e", 0.4399, 0.2165, 0.0383], ["C", "4e", 0.4579, 0.53, 0.4213], ["H", "4e", 0.0876, 0.6756, 0.4041], ["H", "4e", 0.1813, 0.6174, 0.5392], ["H", "4e", 0.3168, 0.1654, 0.4315], ["H", "4e", 0.3931, 0.113, 0.5676], ["S", "4e", 0.1211, 0.5866, 0.1742], ["S", "4e", 0.4013, 0.5801, 0.3234]], "relaxed_in": "r²SCAN+rVV10", "starting_structure": "a measured one from the Crystallography Open Database"}, "values": {"gap_slope_with_pressure_meV_per_GPa": -51.6, "gap_slope_with_log_volume_eV": 1.39, "least_direct_gap_slope_with_log_volume_eV": 0.02, "hydrostatic_bulk_modulus_GPa": 26.9}, "ground_state": {"method": "r²SCAN+rVV10", "program": "dft", "energy_above_hull_meV_per_atom": 177, "band_gap_eV": 1.33, "band_gap_with_spin_orbit_eV": 1.07, "magnetic_order": "none"}, "notes_on_the_results": {"notes": ["With 2% less and more volume (steps of 0.02 in ln V), and the shape and atoms relaxed, the pressure changes by +0.58 and −0.50 GPa, which is a bulk modulus of 26.9 GPa. Each 1% of volume changes a by 0.55%, b by 0.23% and c by 0.24%, and the angles too.", "The r²SCAN+rVV10 gap changes by −27 meV when squeezed and by +28 meV when stretched, so dE/d ln V is 1.39 eV and dE/dP is −51.6 meV per GPa.", "The least direct gap changes by +1 meV when squeezed and by +2 meV when stretched, so its dE/d ln V is 0.02 eV and its dE/dP is −0.7 meV per GPa. The two sides differ, so that slope is rough.", "A slope of under 1 eV in the volume is within the method's error, so even its sign is unsure."]}, "run_times": {"this_property": ["r²SCAN+rVV10 relaxation in a fixed cell, 9 runs (52 atoms, 60 k-points): from 24 s (4 steps) to 2.1 min (7 steps) on 16 vCPUs, summing to 8.2 min.", "r²SCAN+rVV10 single point with band energies, 3 runs (52 atoms, bands at 37 k-points): from 14 s (16 k-points) to 37 s (18 k-points) on 16 vCPUs, summing to 75 s.", "Together these used 2.5 vCPU-hours."]}}